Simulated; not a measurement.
{"formula": "Ba3Cu3Sc4O12", "space_group": "I4/mcm", "property": "magnetic ground state among collinear orders", "method": {"name": "r²SCAN", "program": "dft", "known_error": "On insulators without a U in our tests, it told rightly whether a magnet has a net moment or is an antiferromagnet in 124 of 135, missed measured ordered moments by 0.4 μB on average, and gave an order to 9 of 22 that really have none. Its competing phases and elements may have used one too. Put on one zero, their energies agreed within 0.13 meV per atom in nine of ten, but about one magnetic run in fifty ended in another state."}, "notes": ["The moments are spins alone, and a site's is that within a sphere whose radius is about 0.4 of its atom's shortest bond.", "A label such as Cu1 counts that element's sites, in the structure's order."], "caution": "Some of these results are doubtful; see the notes after them.", "structure": {"cell": {"a": 11.912, "c": 8.38}, "sites": [["Ba", "4c", 0, 0, 0], ["Ba", "8h", 0.223, 0.723, 0], ["Cu", "4b", 0, 0.5, 0.25], ["Cu", "8h", 0.3957, 0.8957, 0], ["Sc", "16j", 0.2416, 0, 0.25], ["O", "16i", 0.1277, 0.1277, 0.25], ["O", "16k", 0.0018, 0.264, 0], ["O", "16l", 0.1155, 0.6155, 0.2695]], "relaxed_in": "r²SCAN", "starting_structure": "a calculated one from the Materials Project"}, "values": {"magnetic_order": "ferromagnetic", "kind_of_order_is_decided_in_this_method": false, "net_moment_μB_per_formula_unit": 3.0, "magnetisation_T": 0.12, "site_moments_μB": {"Cu1": 0.6, "Cu2": 0.6, "O2": 0.11, "O3": 0.19}, "list_of_orders": [{"order": "spins opposed in none of the Cu1–Cu2 pairs at 2.73 Å, none of the Cu1–Cu1 pairs at 4.19 Å and all of the Cu2–Cu2 pairs at 6.45 Å", "energy_meV_per_magnetic_atom": -0.6}, {"order": "spins opposed in none of the Cu1–Cu2 pairs at 2.73 Å, none of the Cu1–Cu1 pairs at 4.19 Å and half of the Cu2–Cu2 pairs at 6.45 Å", "energy_meV_per_magnetic_atom": -0.4}, {"order": "parallel spins", "energy_meV_per_magnetic_atom": 0}, {"order": "spins opposed in all of the Cu1–Cu2 pairs at 2.73 Å, none of the Cu1–Cu1 pairs at 4.19 Å and all of the Cu2–Cu2 pairs at 6.45 Å", "energy_meV_per_magnetic_atom": 16.9}]}, "measured": ["The measured magnetic order is antiferromagnetic, k = (0, 1, 0), at 2 K, by neutron diffraction, on a powder (Koteswararao et al., arXiv:1203.0826, 2012).", "A real order can be non-collinear, or repeat over a longer distance than any of the few arrangements that are calculated."], "ground_state": {"method": "r²SCAN", "program": "dft", "energy_above_hull_meV_per_atom": 0}, "notes_on_the_results": {"notes": ["By their coarse meshes of k-points, the list's energies can be several meV off.", "The magnetic order is undecided, since the lowest states are too close to rank with confidence. One of them has opposed spins and no net moment, and the values are for another.", "No state is clearly lower than this one, of those found from 17 collinear starts. The list's distances and energies, per Cu, are from rougher runs with fewer k-points, on the structure relaxed from parallel spins. With the full k-points, and relaxed only where that promised a gain, the best other state lies 0.6 meV per Cu lower. That is so slight that parallel spins are shown by convention. The gap depends on the order: in r²SCAN and on the same k-points, another state, with opposed spins and no net moment, has a gap that is 0.18 eV wider. The list leaves out further states, from +3.4 up.", "Without a U, the gap in r²SCAN of a compound with moments on an open d shell can be several times too narrow."]}}